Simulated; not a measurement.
{"formula": "TaNbPt", "space_group": "Fmm2", "property": "electric field gradients and quadrupole couplings", "method": {"name": "r²SCAN", "program": "dft", "known_error": "These runs use's own PAW data, which differ from the ground state's."}, "notes": ["The gradients are for atoms at rest. Vzz is the tensor's principal value of largest size. A coupling is the size of eQVzz/h, for the isotope's tabulated quadrupole moment Q (Stone, IAEA, INDC(NDS)-0833, 2021).", "Spin–orbit coupling is left out, which can move the gradients at and beside Ta and Pt. In our tests it moved some heavy elements' by next to nothing, and Bi's in Bi₂Se₃ by over half.", "We haven't compared a gradient at Pt with measurement, so the known error doesn't cover it."], "caution": "Some of these results are doubtful; see the notes after them.", "values": {"sites": {"Ta": {"Vzz_1e21_V_per_m2": -4.22, "asymmetry": 0.98, "isotope": "181Ta", "quadrupole_coupling_size_MHz": 323, "highest_NQR_line_MHz": 62.0}, "Nb": {"Vzz_1e21_V_per_m2": -3.73, "asymmetry": 0.65, "isotope": "93Nb", "quadrupole_coupling_size_MHz": 28.8, "highest_NQR_line_MHz": 4.64}, "Pt": {"Vzz_1e21_V_per_m2": -6.67, "asymmetry": 0.47, "Vzz_axis": "along c"}}}, "structure": {"cell": {"a": 3.768, "b": 4.18, "c": 12.859}, "sites": [["Ta", "4a", 0, 0, 0], ["Nb", "4a", 0, 0, 0.3223], ["Pt", "4a", 0, 0, 0.6591]], "relaxed_in": "r²SCAN", "starting_structure": "a calculated one from the Alexandria database"}, "ground_state": {"method": "r²SCAN", "program": "dft", "energy_above_hull_meV_per_atom": 83, "magnetic_order": "none"}, "notes_on_the_results": {"notes": ["By Löwdin's projections in the DFT code, Pt's d orbitals hold 8.88 electrons, and dxy + dx²−y² − (dxz + dyz)/2 − dz² is +0.02, with z along the axis of Vzz. These counts move charge from anions to cations, so they compare only between sites with like neighbours, and to about 0.03 electron. A positive imbalance makes Vzz more positive, but uneven p orbitals, which aren't counted, often outweigh it.", "The gradient at Pt is what is left of large parts that cancel.", "At Ta and Nb, a coarser mesh of k-points may change the gradient by up to a quarter, or by 0.04 × 10²¹ V/m² where it is small.", "Where the asymmetry is near 1, Vzz's sign and axis say little."]}, "run_times": {"this_property": ["r²SCAN single point with electric field gradients (3 atoms, 21,600 k-points): 98 s on 16 vCPUs (Intel Xeon).", "r²SCAN single point with electric field gradients on a coarser k-mesh as a check (3 atoms, 9,000 k-points): 93 s on 4 vCPUs (Intel Xeon).", "r²SCAN single point (3 atoms, 4,608 k-points): 44 s on 4 vCPUs (Intel Xeon).", "Together these used 35 vCPU-minutes."]}}